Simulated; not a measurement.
{"formula": "VO2", "space_group": "P4/ncc", "property": "surface energy and band edges", "of": {"face": "(0 0 1)", "termination": "VO2, with VO2 at 1.90 Å beneath it as cut"}, "method": {"name": "r²SCAN+U (U = 1 eV on V) on a slab, with HSE06 for the band edges that are marked so", "program": "dft", "known_error": "Magnets with a gap are untested, and on ten faces of other crystals ionisation energies were on average 0.8 eV too low in r²SCAN and 0.4 eV off in HSE06, and up to 1.7 and 1.1 too low. No slab in those tests had a U."}, "notes": ["The slab was started in the crystal's magnetic order, and no other was tried at the face.", "The band edges are the crystal's own, and leave out the face's states in the gap.", "The moments are sizes, for each element's outermost atoms, however deep those lie. Each is within a sphere whose radius is about 0.4 of its atom's shortest bond, so a change in that bond at the face changes the value by that alone.", "The cut breaks 11.2 V–O (1.96 Å) bonds per nm², for the two new faces together.", "In the slab's middle, the orbitals that have a U started from the crystal's own filling. Near its faces they went on from a thinner slab's, which had started from that too. The free atoms were slightly shaken. The outer ions' other fillings weren't searched, and one may lie lower.", "The slab is bare and stoichiometric. A learned potential (PET-OMat) chose its cut and starting positions, from which r²SCAN+U relaxed it, with its middle held. A reconstruction may have been missed.", "The remaining notes are on the crystal's structure and ground state.", "r²SCAN+U can choose the wrong magnetic order, or give one to a crystal that really has none.", "A U can give moments to a compound with one d electron that really has none, as it does the metal SrVO₃, and VO₂, whose ions really pair."], "caution": "Some of these results are doubtful; see the notes after them.", "structure": {"origin_choice": 2, "cell": {"a": 8.463, "c": 7.63}, "sites": [["V", "16g", 0.0475, 0.7272, 0.1256], ["O", "16g", 0.0905, 0.0889, 0.3757], ["O", "16g", 0.0981, 0.744, 0.3756]], "relaxed_in": "r²SCAN+U (U = 1 eV on V)", "starting_structure": "a calculated one from the Materials Project", "slab": {"atoms": 144, "thickness_A": 22.9, "surface_cell": {"a": 8.46, "b": 8.46, "gamma": 90.0}}}, "values": {"surface_energy_J_per_m2": 1.06, "ionisation_energy_eV": 5.47, "electron_affinity_eV": 4.48, "ionisation_energy_hse06_eV": 6.44, "electron_affinity_hse06_eV": 3.97, "gap_at_face_eV": 0.72, "filled_surface_states_above_valence_top_eV": 0.27, "tensile_surface_stress_averaged_over_directions_N_per_m": 2.2, "outer_atoms_move_out_from_slab_middle_A": {"O": {"least": -0.03, "greatest": 0.19}, "V": -0.07}, "moment_within_spheres_of_topmost_atoms_μB": {"V": 0.77}, "their_moment_within_spheres_in_the_crystal_μB": {"V": 0.73}}, "ground_state": {"method": "r²SCAN+U", "program": "dft", "energy_above_hull_meV_per_atom": 15, "magnetic_order": "antiferromagnetic"}, "notes_on_the_results": {"notes": ["In HSE06 the crystal and the slab may have their open shells in different states, so its band edges are less sure.", "The remaining notes are on the crystal's structure and ground state.", "The crystal lies 15 meV per atom above another structure of this formula, one from our own calculations in space group P2_1/c.", "Another structure of this formula, a measured one (COD 3000344) in space group P2_1/c, lies 6 meV per atom below the crystal."]}, "run_times": {"this_property": ["The learned potential PET-OMat, first guess at the structure, which DFT may not use (48 atoms): 7 s on 4 vCPUs (AMD EPYC).", "The learned potential PET-OMat, screening and relaxations of candidate slabs, 4 runs: from 1.9 min (at most 96 atoms, 1 face) to 15 min (at most 200 atoms, 8 faces) on 16 vCPUs (AMD EPYC), summing to 26 min.", "r²SCAN+U relaxation in a fixed cell, 10 runs (spin-polarised): from 1.7 min (48 atoms, 36 k-points, 6 steps) to 10 min (144 atoms, 9 k-points, cell with vacuum, 6 steps) on 16 vCPUs, summing to 49 min.", "r²SCAN+U single point, 13 runs (spin-polarised): from 17 s (48 atoms, 36 k-points) to 7.6 min (144 atoms, 16 k-points, cell with vacuum) on 16 vCPUs (AMD EPYC), summing to 30 min.", "r²SCAN+U single point with band energies, 3 runs (spin-polarised): from 11 s (48 atoms, 3×3×3 k-mesh, bands at 1 k-point) to 14 min (144 atoms, 16 k-points, bands at 20 k-points, cell with vacuum) on 16 vCPUs (AMD EPYC), summing to 28 min.", "HSE06 single point with band energies (48 atoms, 3×3×3 k-mesh, bands at 2 k-points, spin-polarised): 2.9 min on 32 vCPUs (AMD EPYC).", "HSE06 single point, unfinished (96 atoms, 6 k-points, spin-polarised, cell with vacuum): 20 h on 32 vCPUs (AMD EPYC).", "HSE06 single point (96 atoms, 4 k-points, spin-polarised, cell with vacuum): 1.7 h on 32 vCPUs (AMD EPYC).", "Together these used 731 vCPU-hours.", "These runs were for 3 cuts of its faces together."]}}